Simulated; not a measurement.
{"formula": "CuMg3O4", "space_group": "Cmmm", "property": "Raman spectrum", "method": {"name": "harmonic modes at Γ, from force constants by displacements in r²SCAN", "program": "The DFT code, with our own scripts for the modes and their symmetries", "known_error": "In our tests on 11 magnets with a gap, ten of them with a U, half of 62 measured Raman lines were met within 1.2%, and nine in ten within 3.8%."}, "notes": ["Only a few kinds of bond are examined in naming a mode's motion, so it may also stretch others.", "Scattering by magnons is left out.", "Wavevectors q are in the reciprocal axes of the conventional cell.", "The remaining notes are on the crystal's structure and ground state.", "r²SCAN can choose the wrong magnetic order, or give one to a crystal that really has none."], "caution": "Some of these results are doubtful; see the notes after them.", "structure": {"cell": {"a": 6.068, "b": 8.168, "c": 3.023}, "sites": [["Cu", "2a", 0, 0, 0], ["Mg", "2b", 0.5, 0, 0], ["Mg", "4f", 0.25, 0.25, 0.5], ["O", "4h", 0.267, 0, 0.5], ["O", "4i", 0, 0.2416, 0]], "relaxed_in": "r²SCAN", "starting_structure": "a calculated one from the Alexandria database"}, "values": {"lines_allowed_by_symmetry": 6, "strongest_line_cm-1": null, "strongest_line_percent_of_area": null, "strongest_line_efficiency_1e-9_per_cm_per_sr": null, "total_efficiency_1e-9_per_cm_per_sr": null, "lines": [{"frequency_cm-1": 121, "symmetry": "B2g", "kinetic_energy_and_motion": "O 100%; stretches Cu–O and Mg–O"}, {"frequency_cm-1": 325, "symmetry": "B3g", "kinetic_energy_and_motion": "O 100%; stretches Mg–O"}, {"frequency_cm-1": 371, "symmetry": "B1g", "kinetic_energy_and_motion": "O 100%; stretches Mg–O"}, {"frequency_cm-1": 386, "symmetry": "Ag", "kinetic_energy_and_motion": "O 100%; stretches Cu–O and Mg–O"}, {"frequency_cm-1": 559, "symmetry": "B1g", "kinetic_energy_and_motion": "O 100%; stretches Mg–O"}, {"frequency_cm-1": 581, "symmetry": "Ag", "kinetic_energy_and_motion": "O 100%; stretches Cu–O and Mg–O"}], "optical_modes_by_where_symmetry_allows_them": {"Raman": "2Ag + 2B1g + B2g + B3g", "infrared": "4B1u + 5B2u + 5B3u", "neither Raman nor infrared": "Au"}}, "ground_state": {"method": "r²SCAN", "program": "dft", "energy_above_hull_meV_per_atom": 64, "magnetic_order": "antiferromagnetic"}, "notes_on_the_results": {"notes": ["The lines' areas aren't calculated. The DFT code gives a magnet's only in a GGA, and in PBEsol without a U this one has no gap, or almost none.", "Its harmonic spectrum, by frozen waves, has a mode of 117i cm⁻¹ at q = (1/2, 1/2, 0), so the crystal may distort at 0 K, and all of this is for the undistorted structure.", "The remaining notes are on the crystal's structure and ground state.", "Another structure of this formula, one from the Materials Project in space group Pm-3m, lies 33 meV per atom below the crystal.", "Without a U, the gap in r²SCAN of a compound with moments on an open d shell can be several times too narrow."]}, "run_times": {"this_property": ["r²SCAN finite-difference Γ-point phonons with their ground state (16 atoms, 264 k-points, spin-polarised): 3.7 min on 16 vCPUs (Intel Xeon).", "PBEsol single point (16 atoms, 60 k-points, spin-polarised): 7 s on 4 vCPUs (Intel Xeon).", "Together these used 60 vCPU-minutes."]}}